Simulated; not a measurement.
{"formula": "YScF6", "space_group": "Fm-3m", "property": "lattice thermal conductivity", "of": {"temperature_K": 300}, "method": {"name": "the phonons' Boltzmann equation with three-phonon, four-phonon and isotope scattering, and wave-like tunnelling between branches, on forces from r²SCAN", "program": "The DFT code, phono3py 4.13 and FourPhonon 1.3, with our own scripts for the force constants", "known_error": "In our tests near 300 K, some in PBEsol, crystals that were too anharmonic for this method or had imaginary modes came out at 0.3 to 4 times the measured value."}, "notes": ["Y and Sc are ordered here on sites with like surroundings, over which a real sample may mix them at random. The conductivity is the ordered model's. Scattering by disorder is left out, so the disordered alloy's may be several times lower, above all where it mixes unlike masses.", "Wavevectors q are in the reciprocal axes of the conventional cell.", "The remaining notes are on the crystal's structure and ground state.", "The gap of a halide in r²SCAN is typically 25 to 35% too narrow, by our tests."], "caution": "Some of these results are doubtful; see the notes after them.", "structure": {"cell": {"a": 8.383}, "sites": [["Y", "4a", 0, 0, 0], ["Sc", "4b", 0.5, 0.5, 0.5], ["F", "24e", 0.2594, 0, 0]], "relaxed_in": "r²SCAN", "starting_structure": "a calculated one from the Alexandria database"}, "values": {"conductivity_W_per_m_K": null}, "ground_state": {"method": "r²SCAN", "program": "dft", "energy_above_hull_meV_per_atom": 53, "magnetic_order": "none"}, "notes_on_the_results": {"notes": ["The conductivity isn't settled, since at 300 K the calculated widths of its phonons are on average 17.3% of their frequencies, counting none as over 100%, and we trust this perturbation theory only up to 8%. Without four-phonon scattering, whose calculated rates are unsure once they are so high, the mean width would be 8.8%. The fitted force constants give no imaginary phonon.", "The solution itself came to 1.63 W/(m K), as a mean over directions. That and the figures below may be far off, and count as no values. In our tests, crystals that were too anharmonic mostly came out at 0.4 to 0.9 times their measured conductivities, but CuI at 4 times. The force constants were fitted to the forces in 62 randomly displaced supercells, with Born charges found by perturbation theory with r²SCAN.", "The heat capacity is 1.93 MJ/(m³ K). In displacements as large as classical thermal motion's, the cubic forces are 19% of the harmonic ones. The strongest bonds set that figure, which says little of a loosely held atom. Over all the modes, most of which carry little heat, the phonons' widths are on average 17.3% of their frequencies, and would be 8.8% without four-phonon scattering. Four-phonon collisions make 30% of the scattering of those that carry the heat.", "Half of the heat is carried by phonons below 96 cm⁻¹, and nine tenths below 317, in a spectrum that reaches 629 and whose widest gap runs from 372 to 445. Half is carried by free paths of over 1.1 nm, in modes that hold 11% of the heat capacity. Half is carried by phonons that are faster than 3.4 km/s, and half by those that live longer than 0.28 ps. These medians follow whichever modes still carry the heat, so more scattering can raise them.", "By frequency, in steps of 50 cm⁻¹ from zero, the shares of the heat are 10, 43, 12, 13, 5, 2 and 11%, with 3% above 350. By branch, counted from the lowest at each wavevector, the first 6 carry 5, 20, 11, 11, 7 and 4%, and the other 18 together 42%.", "These are the 8 modes with the largest shares of the heat on this mesh of 1,331 wavevectors, each with its number of equivalent wavevectors, its frequency, speed and lifetime, and their joint share: branch 2 at q = (9/11, 3/11, 1/11), ×48, 63 cm⁻¹, 4.6 km/s, 0.74 ps, 1.9%; branch 2 at q = (7/11, 3/11, 1/11), ×48, 59 cm⁻¹, 4.8 km/s, 0.64 ps, 1.8%; branch 2 at q = (5/11, 3/11, 1/11), ×48, 53 cm⁻¹, 5.3 km/s, 0.45 ps, 1.6%; branch 2 at q = (7/11, 1/11, 1/11), ×24, 52 cm⁻¹, 3.6 km/s, 1.9 ps, 1.4%; branch 2 at q = (5/11, 1/11, 1/11), ×24, 46 cm⁻¹, 4.1 km/s, 1.4 ps, 1.4%; branch 2 at q = (9/11, 1/11, 1/11), ×24, 55 cm⁻¹, 3.4 km/s, 2.0 ps, 1.3%; branch 4 at q = (10/11, 2/11, 0), ×24, 91 cm⁻¹, 4.3 km/s, 1.1 ps, 1.1%; branch 4 at q = (9/11, 5/11, 1/11), ×48, 96 cm⁻¹, 4.5 km/s, 0.39 ps, 0.9%. The modes nearest Γ also stand for the longer waves that the mesh misses, so their shares, and those of the lowest frequencies, depend on the mesh. The four-phonon rates are sampled at random, so the lifetime and share of a mode that is scattered mostly that way can be far off.", "It would be 63% higher without four-phonon scattering, the same with one isotope of each element, and 6% lower by relaxation times, which treat every collision as resisting the flow. The rise without four-phonon scattering is more than those collisions' share suggests, partly since it rests on modes with little other scattering, which are sampled coarsely. Tunnelling between modes gives 38% of it, or 0.61 W/(m K), which is left out of the shares of the heat above. In grains of 100 nm, whose walls scatter every phonon, it is 1.61 W/(m K), or 99% as much. That includes 0.61 W/(m K) of tunnelling, which was calculated again with the walls' scattering added to the modes' widths. Of the heat in those grains, tunnelling aside, half is carried below 96 cm⁻¹ and nine tenths below 317, and the lowest three branches carry 36%. Tunnelling isn't calculated again for the mean values without four-phonon scattering and with one isotope of each element, but is held at 0.61 W/(m K).", "By the fitted force constants, the lowest optical mode at Γ is 10 cm⁻¹, with 100% of its kinetic energy on F; and the lowest mode of the waves that double the cell, at X, is 14 cm⁻¹, moving the atoms mostly across the wavevector, with 100% of its kinetic energy on F. Under 40 cm⁻¹ the fit can be off by tens of cm⁻¹, and can hide a weak instability. A mode can be low because its atoms are heavy, so these shares needn't show which atom is held most loosely.", "At 300 K its phonons are strongly damped. Heat then also shifts their frequencies, which is left out, and can change the value by a third or more.", "In its harmonic spectrum, by frozen waves, a mode at Γ or on the zone's boundary is too soft, beside the calculation's noise, to be sure of its frequency or that it's real."]}, "run_times": {"this_property": ["Drawing of randomly displaced supercells: 1 s on 4 vCPUs (AMD EPYC).", "r²SCAN single point, 64 runs: from 5 s (24 atoms, 4 k-points) to 25 s (40 atoms, 2×2×2 k-mesh) on 4 vCPUs (AMD EPYC), summing to 13 min.", "r²SCAN single point, 2 runs (40 atoms, 12 k-points): 9 s each on 16 vCPUs (AMD EPYC).", "r²SCAN DFPT permittivity and Born charges with their ground state (8 atoms, 4×4×4 k-mesh, further k-points of its own for the field's response): 10 s on 4 vCPUs (AMD EPYC).", "phono3py and FourPhonon, phonon Boltzmann transport with three-phonon scattering and randomly sampled four-phonon processes, after a fit of force constants to given forces (8 atoms, 1,331 three-phonon q-points): 59 s on 16 vCPUs (AMD EPYC).", "Together these used 75 vCPU-minutes."]}}